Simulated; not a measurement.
{"formula": "GaVO3", "space_group": "P6_3/mmc", "property": "electronic permittivity and Born charges", "method": {"name": "HSE06 perturbation theory, with the ions held, on the structure from r²SCAN+U (U = 1 eV on V), in its magnetic order", "program": "dft", "known_error": "In our tests of HSE06 on 15 magnetic insulators, beside four in which it gave no value or didn't finish, the electronic permittivity was typically 6% from the measured one, and no crystal's mean error was much over 10%, except in two compounds of Eu, whose values were 20 and 51% too high."}, "notes": ["The indices and the reflectance, at normal incidence, hold well below the gap and above the vibrations, and the polarisability is by Clausius and Mossotti's relation. A single permittivity is a mean over directions, and the single index and the reflectance follow from the mean electronic permittivity. The principal indices are listed lowest first, and the birefringence is their spread.", "Tensors have x along a and y in the plane of a and b, and a Born tensor is that of the atom at its site's listed position, with a row for each direction of the field. An element's sites are numbered in the structure's order.", "The structure's stability wasn't tested in HSE06.", "The remaining notes are on the crystal's structure and ground state.", "In our tests on oxides, the gap in r²SCAN with a U missed measured ones by 0.5 eV on average, and was about as often too wide as too narrow.", "r²SCAN+U can choose the wrong magnetic order, or give one to a crystal that really has none."], "caution": "Some of these results are doubtful; see the notes after them.", "values": {"electronic_permittivity": 4.2, "refractive_index": 2.05, "principal_refractive_indices": [1.987, 2.081, 2.081], "birefringence": 0.093, "reflectance_below_the_gap": 0.119, "electronic_polarisability_Å3_per_formula_unit": 6.4, "electronic_permittivity_tensor": [[4.33, 0, 0], [0, 4.33, 0], [0, 0, 3.95]], "born_charges_e": [{"site": "Ga", "mean": 3.16, "tensor": [[2.84, 0, 0], [0, 2.84, 0], [0, 0, 3.78]]}, {"site": "V", "mean": 3.52, "tensor": [[3.85, 0, 0], [0, 3.85, 0], [0, 0, 2.87]]}, {"site": "O1", "mean": -2.15, "tensor": [[-2.24, 0, 0], [0, -2.24, 0], [0, 0, -1.98]]}, {"site": "O2", "mean": -2.26, "tensor": [[-2.23, 0, 0], [0, -2.23, 0], [0, 0, -2.34]]}]}, "structure": {"cell": {"a": 3.212, "c": 11.615}, "sites": [["Ga", "2c", "1/3", "2/3", 0.25], ["V", "2a", 0, 0, 0], ["O", "2b", 0, 0, 0.25], ["O", "4f", "1/3", "2/3", 0.0805]], "relaxed_in": "r²SCAN+U (U = 1 eV on V)", "starting_structure": "a calculated one from the Alexandria database"}, "ground_state": {"method": "r²SCAN+U", "program": "dft", "energy_above_hull_meV_per_atom": 63, "magnetic_order": "ferromagnetic", "kind_of_order_is_decided_in_this_method": false}, "notes_on_the_results": {"notes": ["Where the gap without exact exchange is narrow or closed, as it is here, HSE06's electronic permittivity can be far off.", "The remaining notes are on the crystal's structure and ground state.", "The crystal lies 63 meV per atom above another structure of this formula, one from our own calculations in space group C2/c.", "The magnetic order is undecided, since the lowest states are too close to rank with confidence.", "The gap depends on the order: in r²SCAN+U and on the same k-points, another state, with opposed spins and no net moment, has a gap that is 0.09 eV wider."]}, "run_times": {"this_property": ["HSE06 single point (10 atoms, 98 k-points, spin-polarised): 57 s on 16 vCPUs (AMD EPYC).", "HSE06 DFPT permittivity and Born charges with their ground state (10 atoms, 98 k-points, spin-polarised): 5.2 min on 32 vCPUs (AMD EPYC).", "Together these used 3.0 vCPU-hours."]}}